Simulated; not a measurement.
{"formula": "Ba3LaRu2O9", "space_group": "P6_3/mmc", "property": "surface energy and band edges", "of": {"face": "(0 0 0 1)", "terminations": ["3 O, with Ba at 0.24 Å beneath it as cut", "La, with 3 O at 1.46 Å beneath it as cut"]}, "method": {"name": "r²SCAN on a slab", "program": "dft"}, "notes": ["The slab's two sides differ, so its energy and stress are their means, and any pair of numbers is in the order of the terminations.", "The slab is bare and stoichiometric. A learned potential (PET-OMat) chose its cut.", "The remaining notes are on the crystal's structure and ground state.", "r²SCAN can choose the wrong magnetic order, or give one to a crystal that really has none."], "caution": "Some of these results are doubtful; see the notes after them.", "structure": {"cell": {"a": 5.959, "c": 15.134}, "sites": [["Ba", "2b", 0, 0, 0.25], ["Ba", "4f", "1/3", "2/3", 0.1121], ["La", "2a", 0, 0, 0], ["Ru", "4f", "1/3", "2/3", 0.6654], ["O", "6h", 0.5102, 0.0204, 0.25], ["O", "12k", 0.1777, 0.3554, 0.5965]], "relaxed_in": "r²SCAN", "starting_structure": "a calculated one from the Materials Project", "slab": {"atoms": 120, "thickness_A": 30.3, "surface_cell": {"a": 5.96, "b": 10.32, "gamma": 90.0}}}, "values": {"mean_surface_energy_J_per_m2": null, "ionisation_energy_eV": null, "electron_affinity_eV": null}, "ground_state": {"method": "r²SCAN", "program": "dft", "energy_above_hull_meV_per_atom": 0, "magnetic_order": "antiferromagnetic"}, "notes_on_the_results": {"notes": ["As cut, the slab has an electric field inside, from a polar cut or from charge that passes between its sides, and it wasn't relaxed. Another termination of this face needn't have one. Such a field tilts a slab's levels, and makes its energy depend on its thickness. So its figures are unreliable, and none is given as a value.", "The cut breaks 9.8 La–O (2.34 Å) bonds per nm², besides 19.5 Ba–O (3.54 to 3.55 Å) contacts, for the two new faces together.", "The remaining notes are on the crystal's structure and ground state.", "Without a U, the gap in r²SCAN of a compound with moments on an open d shell can be several times too narrow.", "The ground state leaves out spin–orbit coupling, which is strong on Ru, and can change or remove the moments, and with them the order and any gap."], "on_the_method": {"known_error": "None applies, since it gives no value."}}, "run_times": {"this_property": ["The learned potential PET-OMat, first guess at the structure, which DFT may not use (60 atoms): 13 s on 4 vCPUs (AMD EPYC).", "The learned potential PET-OMat, screening and relaxations of candidate slabs, 4 runs: from 1.8 min (at most 96 atoms, 1 face) to 15 min (at most 200 atoms, 6 faces) on 16 vCPUs (AMD EPYC), summing to 21 min.", "r²SCAN single point, 4 runs (spin-polarised, cell with vacuum): from 7.9 min (120 atoms, 60 k-points) to 20 min (300 atoms, 6 k-points) on 32 vCPUs, summing to 53 min.", "r²SCAN single point, 15 runs (spin-polarised): from 28 s (60 atoms, 40 k-points) to 8.3 min (180 atoms, 6 k-points, cell with vacuum) on 16 vCPUs (AMD EPYC), summing to 37 min.", "r²SCAN single point, out of memory, 2 runs (300 atoms, 20 k-points, spin-polarised, cell with vacuum): 13 to 19 s each on 16 vCPUs (AMD EPYC).", "r²SCAN relaxation in a fixed cell, 7 runs (spin-polarised, cell with vacuum): from 1.9 min (60 atoms, 8 k-points, 7 steps) to 16 min (180 atoms, 4 k-points, 12 steps) on 16 vCPUs (AMD EPYC), summing to 42 min.", "r²SCAN relaxation in a fixed cell (300 atoms, 4 k-points, spin-polarised, cell with vacuum, 14 steps): 28 min on 32 vCPUs (Intel Xeon).", "r²SCAN single point with band energies (300 atoms, 6 k-points, bands at 14 k-points, spin-polarised, cell with vacuum): 23 min on 32 vCPUs (AMD EPYC).", "r²SCAN single point with band energies, 5 runs (spin-polarised): from 19 s (60 atoms, 8 k-points, bands at 1 k-point) to 9.3 min (120 atoms, 10 k-points, bands at 18 k-points, cell with vacuum) on 16 vCPUs (AMD EPYC), summing to 25 min.", "HSE06 single point with band energies (60 atoms, 6 k-points, bands at 3 k-points, spin-polarised): 3.9 min on 32 vCPUs (Intel Xeon).", "HSE06 single point, 3 runs (60 atoms, 6 k-points, spin-polarised, cell with vacuum): 5.8 to 8.7 min each on 16 vCPUs (AMD EPYC), summing to 22 min.", "Together these used 97 vCPU-hours.", "These runs were for 7 cuts of its faces together."]}}